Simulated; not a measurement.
{"formula": "FeSe2", "space_group": "Pnnm", "property": "the elastic constants, and the bulk, shear and Young's moduli", "method": {"name": "small strains, starting from the crystal as relaxed in BLYP", "program": "our DFT code", "run_in": "BLYP", "as_run": ["Our DFT code strained the relaxed crystal, in BLYP."], "in_general": "The cell is strained slightly along each independent direction, its atoms are relaxed, and the elastic constants are read from the stresses, in the ground state's own method and magnetic order. The moduli are Hill's means for a dense polycrystal at 0 K. They say how a perfect crystal gives at first, and nothing of when it yields or breaks. Our DFT code, VASP or ABINIT gives the forces and stresses, and our own scripts fit the constants to them. Outside our DFT code they also relax the atoms, and they correct VASP's stress for its cutoff."}, "notes": ["Our DFT code strained the relaxed crystal, in BLYP."], "structure": {"cell": {"a": 4.934, "b": 5.917, "c": 3.678}, "sites": [["Fe", "2a", 0, 0, 0], ["Se", "4g", 0.2181, 0.368, 0]], "relaxed_in": "BLYP", "starting_structure": "a measured one from the Crystallography Open Database"}, "values": {"bulk_modulus_in_GPa": 97, "shear_modulus_in_GPa": 78, "Young's_modulus_in_GPa": 184}, "notes_on_the_results": {"notes": ["Elastic constants in GPa (atoms relaxed under strains of about 1%, x along a and y in the plane of a and b): C₁₁ = 187, C₁₂ = 32.1, C₁₃ = 62.5, C₂₂ = 232, C₂₃ = 33.9, C₃₃ = 195, C₄₄ = 62.9, C₅₅ = 84.4, C₆₆ = 87.2.", "A polycrystal, by Hill's mean: bulk modulus 96.6 GPa, shear modulus 78.0 GPa, Young's modulus 184 GPa, Poisson's ratio 0.18."]}, "run_times": {"this_calculation": ["Our DFT code, BLYP relaxation in a fixed cell for the elastic constants, 6 runs (6 atoms, 3,024 k-points): from 29 s to 89 s (both of those: 3 steps) on 16 vCPUs, summing to 4.9 min."]}}